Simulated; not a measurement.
{"material": "amorphous SiO₂/largely crystalline HfO₂ with an oxide layer of 50% Lu and 50% Mg", "family": "dipole layers between amorphous silica and largely crystalline hafnia", "design": {"dopant": "Mg", "codopant": "Lu", "share": 50}, "added_cations_1e14_per_cm2": {"Lu": 3.63, "Mg": 3.63}, "method": "Learned potentials made this structure. NEP89 quenched the two films, and PET-MAD relaxed them, and then, with every mass set to 25 u, melted the middle of the stack at 5000 K, held it at 3200 K for 4.5 ps, cooled it to 1400 K in 9 ps and then to 100 K, and relaxed it. r²SCAN at 500 eV (PAW, Γ point, dipole correction) then relaxed it for up to 12 steps, towards 0.12 eV/Å. Atoms tagged 0 stayed where the potentials put them, and those tagged 2 moved as one body. The undoped stacks' and crystalline oxides' values were calculated beforehand in the DFT code, with the same PAW files. A threshold shift is the vacuum step of a blank, which is the same stack with a layer of HfO₂, less this stack's.", "check_against_measurements": "This method missed its check: for six elements, differences between mean shifts were 0.32 V off, where 0.25 was allowed and predicting no change gives 0.44. That supports a large change's direction, and not its size. The other quantities are unchecked. No measured shift was compared for Lu.", "limits": "There is no silicon channel, gate metal or fixed charge, and the layer was put at the interface by hand. The potentials have no explicit long-range electrostatics. PET-MAD's energies favour large dipoles more than r²SCAN's do, so it probably exaggerates differences between layers. The slab's free faces can set its gap. The melt's height is fixed by an assumed volume for each oxide, which the added thickness mostly repeats.", "note": "This is one small glass. Its step scatters from glass to glass by 0.6 to 1.2 V, depending on the layer, so only the mean of many is a prediction. A state's shares are as the DFT code divides it among the atoms, and another division would give other shares.", "zero_of_the_shifts": "The blank only adds HfO₂ to HfO₂, which should shift nothing, yet its vacuum step lies 0.26 ± 0.05 V from that of the stack with no layer, for an unknown cause. So the zero of these shifts is unsure by about that much, and those from the blank were mostly more negative than the measured ones.", "threshold_shift_of_all_cells_V": {"mean": -0.289, "standard_error": 0.077, "cells": 128, "mean_from_the_stack_with_no_layer": -0.025}, "r2SCAN": {"vacuum_step_hafnia_less_silica_eV": 0.722, "slab_gap_eV": 3.423, "highest_filled_state_shares": {"Si": 0.0, "O": 0.95, "Hf": 0.05, "Mg": 0.0, "Lu": 0.0}, "lowest_empty_state_shares": {"Si": 0.19, "O": 0.65, "Hf": 0.08, "Mg": 0.06, "Lu": 0.01}, "threshold_shift_V": -2.248, "largest_force_left_eV_per_angstrom": 0.048, "dopants": {"Lu": {"effective_coordination_number": 4.92, "oxygen_bond_angstrom": 2.201, "share_of_its_oxygens_on_Si": 0.58, "share_of_its_oxygens_on_Hf": 0.58}, "Mg": {"effective_coordination_number": 4.71, "oxygen_bond_angstrom": 2.073, "share_of_its_oxygens_on_Si": 0.63, "share_of_its_oxygens_on_Hf": 0.47}}, "Si_O_Si_bridges": 38, "oxygens_on_one_Si": 20, "O_O_bonds": 0}, "structure_from_the_learned_potentials": {"cell_angstrom": [10.5, 10.5, 29.0], "elements": "Si Si O O Si O Si O Si Si O O O O O O Si O O Si O O Si O O O O O Si O O O O Si O O Si Si O O Si O Si Si O O Si Si O O O O O O Si O O O O O O O Si O O Si O Si Si O O Si O O O Hf Hf O Hf Hf O Hf Hf O O O O O O Hf O O O O O O O O O Hf Hf O O O Hf Hf O O O Hf O O O O Hf O Hf O O Hf Hf O Hf Hf Hf Hf O O O O O Hf O Hf O O O O O Hf O O O Hf Mg O Mg O Lu O Mg O O O Lu O O O Lu Lu O Mg", "tags": "101011110001111000100001101100000001100111100011101010011100011000010001112212221112122122111221222121121112122221211122121121211122221121211122111111111111111111", "positions_angstrom": [[10.32, 2.575, 12.598], [3.743, 7.962, 6.361], [9.417, 8.71, 10.669], [6.683, 7.696, 8.256], [8.108, 0.615, 16.262], [1.272, 7.81, 9.721], [6.353, 9.804, 12.182], [2.703, 5.62, 9.389], [7.82, 4.75, 7.414], [2.595, 2.684, 7.69], [5.491, 1.182, 6.527], [2.834, 10.305, 13.705], [6.039, 4.202, 12.577], [5.198, 8.737, 12.54], [6.296, 9.94, 10.487], [7.615, 5.301, 8.932], [2.109, 6.927, 8.67], [10.08, 1.79, 8.527], [6.662, 6.896, 10.63], [6.416, 6.373, 9.14], [4.412, 10.348, 8.489], [3.906, 3.559, 8.009], [4.159, 0.345, 6.953], [1.064, 5.289, 15.236], [7.776, 9.072, 12.426], [9.396, 4.462, 7.25], [3.844, 7.833, 14.521], [4.264, 1.05, 10.918], [6.806, 7.455, 6.644], [1.114, 6.364, 7.538], [6.284, 1.548, 9.024], [2.072, 2.208, 9.126], [2.573, 7.153, 5.509], [4.028, 4.717, 9.13], [5.128, 5.672, 8.477], [0.119, 4.174, 12.842], [0.062, 8.842, 9.522], [6.64, 1.864, 7.458], [7.368, 5.939, 6.388], [0.883, 1.938, 13.709], [3.329, 9.359, 14.938], [0.328, 2.003, 11.113], [9.243, 8.376, 12.327], [9.496, 8.738, 6.716], [3.752, 9.564, 6.061], [1.523, 3.654, 7.017], [4.904, 7.387, 13.389], [0.708, 1.474, 9.654], [4.52, 4.252, 10.561], [0.493, 5.216, 5.321], [9.326, 0.557, 15.259], [6.892, 3.44, 7.181], [8.834, 6.863, 15.225], [9.544, 8.254, 8.277], [1.056, 6.641, 5.946], [8.784, 2.244, 12.814], [10.433, 8.948, 13.162], [0.71, 10.312, 9.553], [3.296, 7.754, 7.925], [2.926, 1.389, 6.8], [8.011, 1.134, 7.061], [9.124, 6.76, 12.416], [4.505, 4.565, 12.168], [10.473, 7.84, 5.764], [5.292, 7.533, 6.028], [9.605, 1.288, 7.033], [10.063, 10.273, 6.651], [5.198, 0.555, 9.771], [0.107, 3.94, 6.313], [7.954, 8.522, 6.174], [10.096, 2.412, 5.924], [7.438, 6.107, 14.966], [3.226, 9.308, 19.698], [0.345, 7.846, 17.858], [1.885, 4.07, 21.862], [8.605, 0.569, 23.244], [4.419, 0.529, 19.539], [4.603, 7.575, 21.669], [3.358, 0.572, 23.254], [6.019, 2.321, 22.143], [5.814, 0.807, 18.06], [10.034, 5.676, 14.056], [4.671, 1.423, 16.291], [9.856, 4.074, 21.658], [8.177, 4.314, 18.503], [9.854, 0.572, 21.662], [4.654, 2.325, 23.62], [8.527, 9.504, 19.499], [4.604, 0.575, 21.666], [0.772, 5.822, 22.144], [8.072, 7.21, 18.557], [8.086, 4.823, 14.089], [5.753, 2.325, 20.095], [9.853, 7.573, 21.659], [1.884, 7.574, 21.864], [4.578, 10.088, 15.649], [9.902, 2.324, 23.618], [7.462, 9.322, 23.668], [7.462, 5.817, 23.673], [6.963, 9.007, 18.328], [6.019, 9.322, 22.146], [0.564, 9.37, 19.974], [3.261, 2.397, 19.511], [2.211, 2.322, 23.679], [9.783, 7.749, 19.526], [9.735, 0.686, 19.515], [3.159, 5.585, 19.328], [2.212, 9.322, 23.678], [8.482, 2.195, 20.01], [3.356, 7.572, 23.255], [7.134, 0.571, 21.852], [4.604, 4.079, 21.668], [1.884, 0.572, 21.865], [0.606, 0.55, 17.92], [0.771, 2.321, 22.147], [3.228, 0.502, 17.826], [6.771, 5.689, 18.163], [5.747, 9.375, 19.968], [9.903, 9.318, 23.618], [8.608, 7.568, 23.245], [7.177, 2.493, 18.594], [7.461, 2.319, 23.667], [4.176, 7.474, 19.452], [4.388, 4.048, 19.642], [0.77, 9.321, 22.147], [1.857, 9.32, 18.096], [7.134, 4.072, 21.853], [3.307, 3.782, 12.851], [6.574, 5.645, 16.192], [4.702, 2.219, 14.479], [7.131, 7.57, 21.86], [3.356, 4.071, 23.254], [9.903, 5.819, 23.615], [8.607, 4.069, 23.243], [5.716, 5.774, 19.987], [0.608, 2.21, 19.99], [4.654, 5.822, 23.63], [8.558, 1.201, 17.745], [2.211, 5.822, 23.675], [1.764, 2.201, 18.148], [5.588, 7.53, 18.037], [5.578, 3.879, 18.026], [4.656, 9.324, 23.624], [6.017, 5.819, 22.151], [7.563, 8.57, 9.931], [2.901, 7.589, 17.876], [7.293, 5.753, 12.237], [4.333, 6.191, 12.462], [1.44, 5.948, 17.901], [6.413, 6.837, 13.855], [9.901, 3.956, 19.595], [2.858, 2.616, 16.395], [6.929, 1.743, 15.857], [6.161, 0.698, 12.885], [2.147, 3.519, 14.553], [1.978, 9.348, 15.889], [0.259, 5.941, 19.835], [7.475, 9.652, 16.547], [0.626, 10.407, 14.481], [6.915, 2.548, 13.777], [0.796, 3.909, 17.956], [4.095, 1.154, 12.873]]}, "structure_after_r2SCAN": {"cell_angstrom": [10.5, 10.5, 29.0], "elements": "Si Si O O Si O Si O Si Si O O O O O O Si O O Si O O Si O O O O O Si O O O O Si O O Si Si O O Si O Si Si O O Si Si O O O O O O Si O O O O O O O Si O O Si O Si Si O O Si O O O Hf Hf O Hf Hf O Hf Hf O O O O O O Hf O O O O O O O O O Hf Hf O O O Hf Hf O O O Hf O O O O Hf O Hf O O Hf Hf O Hf Hf Hf Hf O O O O O Hf O Hf O O O O O Hf O O O Hf Mg O Mg O Lu O Mg O O O Lu O O O Lu Lu O Mg", "tags": "101011110001111000100001101100000001100111100011101010011100011000010001112212221112122122111221222121121112122221211122121121211122221121211122111111111111111111", "positions_angstrom": [[10.238, 2.545, 12.571], [3.743, 7.962, 6.361], [9.434, 8.66, 10.682], [6.683, 7.696, 8.256], [7.916, 0.397, 16.125], [1.279, 7.813, 9.714], [6.302, 9.744, 12.17], [2.704, 5.619, 9.386], [7.82, 4.75, 7.414], [2.595, 2.684, 7.69], [5.491, 1.182, 6.527], [2.702, 10.21, 13.601], [5.968, 4.118, 12.565], [5.156, 8.655, 12.462], [6.26, 9.926, 10.476], [7.615, 5.301, 8.932], [2.109, 6.927, 8.67], [10.08, 1.79, 8.527], [6.649, 6.861, 10.637], [6.416, 6.373, 9.14], [4.412, 10.348, 8.489], [3.906, 3.559, 8.009], [4.159, 0.345, 6.953], [0.989, 5.19, 15.259], [7.734, 9.0, 12.347], [9.396, 4.462, 7.25], [3.764, 7.736, 14.404], [4.247, 1.058, 10.902], [6.806, 7.455, 6.644], [1.114, 6.364, 7.538], [6.284, 1.548, 9.024], [2.072, 2.208, 9.126], [2.573, 7.153, 5.509], [4.028, 4.717, 9.13], [5.128, 5.672, 8.477], [0.054, 4.135, 12.832], [0.058, 8.832, 9.532], [6.64, 1.864, 7.458], [7.368, 5.939, 6.388], [0.758, 1.878, 13.699], [3.221, 9.25, 14.815], [0.316, 2.002, 11.099], [9.209, 8.307, 12.33], [9.496, 8.738, 6.716], [3.752, 9.564, 6.061], [1.523, 3.654, 7.017], [4.859, 7.302, 13.307], [0.707, 1.469, 9.655], [4.52, 4.184, 10.526], [0.493, 5.216, 5.321], [9.074, 0.432, 15.047], [6.892, 3.44, 7.181], [8.713, 6.727, 15.225], [9.544, 8.254, 8.277], [1.056, 6.641, 5.946], [8.69, 2.224, 12.69], [10.373, 8.863, 13.208], [0.692, 10.308, 9.55], [3.296, 7.754, 7.925], [2.926, 1.389, 6.8], [8.011, 1.134, 7.061], [9.09, 6.694, 12.398], [4.447, 4.486, 12.133], [10.473, 7.84, 5.764], [5.292, 7.533, 6.028], [9.605, 1.288, 7.033], [10.063, 10.273, 6.651], [5.194, 0.556, 9.772], [0.107, 3.94, 6.313], [7.954, 8.522, 6.174], [10.096, 2.412, 5.924], [7.334, 5.963, 14.9], [3.059, 9.059, 19.548], [0.186, 7.603, 17.695], [1.702, 3.812, 21.7], [8.421, 0.311, 23.082], [4.256, 0.277, 19.398], [4.42, 7.317, 21.506], [3.174, 0.313, 23.091], [5.835, 2.063, 21.981], [5.676, 0.521, 17.936], [9.978, 5.626, 14.062], [4.534, 1.315, 16.231], [9.672, 3.815, 21.495], [7.999, 4.066, 18.341], [9.671, 0.314, 21.499], [4.47, 2.067, 23.458], [8.357, 9.242, 19.324], [4.42, 0.317, 21.503], [0.588, 5.563, 21.981], [7.898, 6.952, 18.392], [8.041, 4.719, 14.011], [5.589, 2.078, 19.928], [9.669, 7.314, 21.496], [1.701, 7.315, 21.701], [4.463, 10.011, 15.497], [9.719, 2.066, 23.456], [7.279, 9.064, 23.505], [7.278, 5.559, 23.51], [6.788, 8.774, 18.164], [5.835, 9.063, 21.983], [0.392, 9.123, 19.801], [3.091, 2.154, 19.377], [2.028, 2.064, 23.517], [9.611, 7.488, 19.357], [9.566, 0.415, 19.352], [3.001, 5.33, 19.152], [2.029, 9.064, 23.516], [8.326, 1.941, 19.849], [3.173, 7.314, 23.093], [6.95, 0.313, 21.69], [4.42, 3.821, 21.506], [1.7, 0.314, 21.703], [0.443, 0.3, 17.709], [0.588, 2.063, 21.985], [3.073, 0.287, 17.692], [6.6, 5.437, 18.017], [5.57, 9.099, 19.802], [9.72, 9.06, 23.456], [8.424, 7.31, 23.082], [7.021, 2.236, 18.443], [7.277, 2.061, 23.504], [4.022, 7.228, 19.291], [4.218, 3.793, 19.484], [0.587, 9.063, 21.984], [1.703, 9.068, 17.969], [6.951, 3.813, 21.691], [3.215, 3.726, 12.771], [6.41, 5.399, 16.029], [4.574, 2.172, 14.428], [6.947, 7.311, 21.698], [3.173, 3.813, 23.092], [9.719, 5.561, 23.453], [8.423, 3.811, 23.08], [5.547, 5.51, 19.815], [0.442, 1.939, 19.822], [4.47, 5.564, 23.467], [8.407, 0.926, 17.603], [2.027, 5.564, 23.512], [1.581, 1.954, 18.035], [5.425, 7.286, 17.865], [5.391, 3.59, 17.836], [4.472, 9.066, 23.462], [5.833, 5.561, 21.989], [7.549, 8.55, 10.014], [2.749, 7.353, 17.716], [7.274, 5.632, 12.192], [4.287, 6.119, 12.367], [1.283, 5.691, 17.73], [6.361, 6.749, 13.779], [9.722, 3.707, 19.435], [2.719, 2.438, 16.311], [6.775, 1.601, 15.821], [6.105, 0.618, 12.897], [2.097, 3.423, 14.52], [1.882, 9.166, 15.768], [0.071, 5.679, 19.658], [7.291, 9.426, 16.355], [0.514, 10.364, 14.522], [6.848, 2.481, 13.773], [0.603, 3.644, 17.786], [4.008, 1.072, 12.852]]}, "run_times": ["melt and quench of 2 cells with the learned potential PET-MAD, 64 runs (162 atoms): 2,270 to 4,951 s each on 4 vCPUs (AMD EPYC, Intel Xeon).", "r²SCAN relaxation, 128 runs (162 atoms): 87 to 965 s each on 16 vCPUs (AMD EPYC, Intel Xeon).", "HSE06 single point, 4 runs (162 atoms): 624 to 1,263 s each on 16 vCPUs (AMD EPYC, Intel Xeon)."]}